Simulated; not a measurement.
{"formula": "SrCu3Sn4O12", "space_group": "Im-3", "property": "relaxed structure and formation energy", "method": {"name": "r²SCAN", "program": "dft", "known_error": "On oxides and halides in our tests, it missed measured formation enthalpies by 0.07 eV per atom and volumes by 1% on average. Its competing phases and elements may have used any of our builds. Put on one zero, their energies agreed within 0.13 meV per atom in nine of ten, but about one magnetic run in fifty ended in another state."}, "notes": ["A learned potential took the relaxation's first steps, and DFT finished it. No distortion of lower symmetry was looked for, except any that an order of spins or orbitals brings, so the crystal may be unstable against one.", "The values with spin–orbit coupling rest on a further run, with no atom moved and the spins started along c. All the others leave it out.", "The hull is built from a list of measured and predicted phases of these elements, in the same method. Most of those were relaxed by a learned potential and then loosely by DFT, which in a few left the potential's cell as it was.", "In our tests the cohesive energies of 22 transition metals missed by 0.4 eV per atom on average, and a compound carries its elements' errors in proportion.", "The formation energy is relative to fcc Sr (ferromagnetic in r²SCAN, unlike the real metal; the moments lower that metal by about 8 meV per Sr atom), fcc Cu, grey Sn and O₂ molecules.", "Our list of phases has no other structure of this formula, so none was compared.", "r²SCAN can choose the wrong magnetic order, or give one to a crystal that really has none."], "caution": "Some of these results are doubtful; see the notes after them.", "values": {"formation_energy_eV_per_atom": -1.669, "energy_above_hull_meV_per_atom": 23, "cohesive_energy_eV_per_atom": 4.7, "band_gap_eV": 1.68, "gap_is_direct": true, "least_direct_gap_eV": 1.68, "density_g_per_cm3": 6.89, "volume_Å3_per_atom": 11.39, "magnetic_order": "ferromagnetic", "kind_of_order_is_decided_in_this_method": true, "net_moment_μB_per_formula_unit": 3.0, "formation_energy_with_spin_orbit_eV_per_atom": -1.665, "band_gap_with_spin_orbit_eV": 1.68, "dimensions_of_bonding": 3, "is_polar": false, "nearest_neighbours_Å": {"Cu–O": 1.98, "Sn–O": 2.07, "Sr–O": 2.73}, "neighbours": {"Sr": "12 O at 2.73 Å [SrO₁₂ icosahedron]", "Cu": "4 O at 1.98 Å [CuO₄ square, angles 84 to 96°]", "Sn": "6 O at 2.07 Å [SnO₆ octahedron]", "O": "1 Cu at 1.98 Å, 2 Sn at 2.07 Å and 1 Sr at 2.73 Å"}, "shortest_distances_of_other_pairs_Å": {"Sr–Sn": 3.33, "Cu–Sn": 3.33, "Sr–Cu": 3.85, "Cu–Cu": 3.85, "Sn–Sn": 3.85}, "lowest_mixture_of_other_formulas": [{"formula": "SnO2", "space_group": "P4_2/mnm", "share_of_atoms": 0.45, "formation_energy_eV_per_atom": -1.869, "structure_is_from": "the Materials Project"}, {"formula": "CuO", "space_group": "C2/c", "share_of_atoms": 0.3, "formation_energy_eV_per_atom": -0.771, "structure_is_from": "the Materials Project"}, {"formula": "SrSnO3", "space_group": "Pnma", "share_of_atoms": 0.25, "formation_energy_eV_per_atom": -2.482, "structure_is_from": "the Materials Project"}], "energy_above_that_mixture_meV_per_atom": 23}, "structure": {"cell": {"a": 7.695}, "sites": [["Sr", "2a", 0, 0, 0], ["Cu", "6b", 0, 0.5, 0.5], ["Sn", "8c", 0.25, 0.25, 0.25], ["O", "24g", 0, 0.1726, 0.3097]], "relaxed_in": "r²SCAN", "before_relaxation": {"source": "a calculated one from the Materials Project", "space_group": "Im-3", "cell": {"a": 7.8}, "sites": [["Sr", "2a", 0, 0, 0], ["Cu", "6b", 0, 0.5, 0.5], ["Sn", "8c", 0.25, 0.25, 0.25], ["O", "24g", 0, 0.1714, 0.3094]]}}, "notes_on_the_results": {"notes": ["Through its 12 O, Sr shares faces with 8 Sn, and edges with 6 Cu. Through its 4 O, Cu shares edges with 2 Sr, and corners with 8 Sn. Through its 6 O, Sn shares faces with 2 Sr, and corners with 6 Cu and 6 Sn (Sn–O–Sn 137°).", "The relaxed crystal is itself among the listed phases, one from the Materials Project, and the Materials Project or the COD lists a sample in its space group.", "The band gap is direct, at Γ. Both edges of the gap belong to the majority spin.", "Without a U, the gap in r²SCAN of a compound with moments on an open d shell can be several times too narrow."]}, "run_times": {"relaxation_and_ground_state": ["r²SCAN single point, 6 runs: from 7 s (20 atoms, 4×4×4 k-mesh, light settings) to 29 s (20 atoms, 4×4×4 k-mesh, spin-polarised) on 4 vCPUs (Intel Xeon), summing to 83 s.", "r²SCAN single point, 5 runs (spin-polarised): from 6 s (20 atoms, 6×6×6 k-mesh) to 18 s (40 atoms, 32 k-points, light settings) on 16 vCPUs (AMD EPYC), summing to 59 s.", "r²SCAN relaxation (20 atoms, 4×4×4 k-mesh, spin-polarised, 5 steps): 12 s on 16 vCPUs (AMD EPYC).", "r²SCAN single point with band energies, 2 runs (20 atoms, 6×6×6 k-mesh, spin-polarised): 7 s (bands at 2 k-points) and 10 s (bands at 24 k-points) on 16 vCPUs (AMD EPYC).", "r²SCAN single point with band energies (20 atoms, 3×3×3 k-mesh, bands at 9 k-points, spin-polarised): 12 s on 4 vCPUs (AMD EPYC).", "r²SCAN+SOC single point with band energies (20 atoms, 3×3×3 k-mesh, bands at 9 k-points): 57 s on 16 vCPUs (AMD EPYC).", "Together these used 45 vCPU-minutes."]}}